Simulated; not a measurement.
{"formula": "TlHPO3", "space_group": "P2_1/c", "property": "electronic permittivity and Born charges", "method": {"name": "HSE06 perturbation theory, with the ions held, on the structure from r²SCAN", "program": "dft", "known_error": "In our tests of HSE06 on 19 crystals without moments, the electronic permittivity was typically 2% from the measured one, and at worst 35% too low, but no tested crystal was molecular or hydrogen-bonded."}, "notes": ["The indices and the reflectance, at normal incidence, hold well below the gap and above the vibrations, and the polarisability is by Clausius and Mossotti's relation. A single permittivity is a mean over directions, and the single index and the reflectance follow from the mean electronic permittivity. The principal indices are listed lowest first, and the birefringence is their spread.", "Tensors have x along a and y in the plane of a and b, and a Born tensor is that of the atom at its site's listed position, with a row for each direction of the field. An element's sites are numbered in the structure's order.", "The structure's stability wasn't tested in HSE06.", "The values leave out spin–orbit coupling.", "The remaining notes are on the crystal's structure and ground state.", "The gap in r²SCAN is typically 20 to 30% too narrow, by our tests.", "With spin–orbit coupling a gap in r²SCAN is usually too narrow, so it needn't be nearer the real one than the gap without."], "caution": "Some of these results are doubtful; see the notes after them.", "structure": {"cell": {"a": 5.602, "b": 8.443, "c": 7.788, "beta": 95.3}, "sites": [["Tl", "4e", 0.0299, 0.2428, 0.0932], ["H", "4e", 0.4506, 0.6466, 0.693], ["P", "4e", 0.4789, 0.5508, 0.127], ["O", "4e", 0.2184, 0.5407, 0.1604], ["O", "4e", 0.3578, 0.5553, 0.741], ["O", "4e", 0.4075, 0.2146, 0.3706]], "relaxed_in": "r²SCAN", "starting_structure": "a calculated one from the Materials Project"}, "values": {"electronic_permittivity": 3.07, "refractive_index": 1.75, "principal_refractive_indices": [1.744, 1.753, 1.762], "birefringence": 0.018, "reflectance_below_the_gap": 0.075, "electronic_polarisability_Å3_per_formula_unit": 8.95, "electronic_permittivity_tensor": [[3.1, 0, -0.01], [0, 3.07, 0], [-0.01, 0, 3.04]], "born_charges_e": [{"site": "Tl", "mean": 1.73, "tensor": [[1.81, 0.16, 0.04], [0.09, 1.76, -0.42], [0.02, -0.43, 1.62]]}, {"site": "H", "mean": 0.91, "tensor": [[0.61, 0.41, -0.19], [0.73, 1.51, -0.59], [-0.41, -0.74, 0.62]]}, {"site": "P", "mean": 2.79, "tensor": [[3.25, 0.35, 0.1], [0.16, 2.83, -0.29], [0.38, -0.02, 2.28]]}, {"site": "O1", "mean": -1.83, "tensor": [[-2.49, -0.02, 0.34], [0.08, -1.67, -0.08], [0.22, -0.06, -1.32]]}, {"site": "O2", "mean": -1.68, "tensor": [[-1.38, 0.15, -0.26], [0.01, -1.98, 0.77], [-0.22, 0.74, -1.68]]}, {"site": "O3", "mean": -1.93, "tensor": [[-1.8, 0.46, -0.02], [0.36, -2.46, 0.46], [0.01, 0.64, -1.52]]}]}, "ground_state": {"method": "r²SCAN", "program": "dft", "energy_above_hull_meV_per_atom": 39, "magnetic_order": "none"}, "notes_on_the_results": {"notes": ["Those differ slightly, which adds to the error of any difference between the runs, and can by itself fail a check.", "The field's k-mesh was a little too coarse. So HSE06's response is corrected by two thirds of the change that r²SCAN shows from that mesh to a converged one, since HSE06's electronic permittivity changed by about that share in our tests. Uncorrected, the mean electronic permittivity is 3.04."]}, "run_times": {"this_property": ["HSE06 single point (24 atoms, 8 k-points): 14 s on 16 vCPUs (AMD EPYC).", "HSE06 DFPT permittivity and Born charges with their ground state (24 atoms, 8 k-points): 9.0 min on 16 vCPUs (AMD EPYC).", "r²SCAN DFPT permittivity and Born charges with their ground state (24 atoms, 8 k-points): 44 s on 16 vCPUs (AMD EPYC).", "r²SCAN DFPT permittivity and Born charges with their ground state (24 atoms, 24 k-points, further k-points of its own for the field's response): 23 s on 16 vCPUs (AMD EPYC).", "Together these used 2.8 vCPU-hours."]}}